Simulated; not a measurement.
{"formula": "AgBi2SnS5", "space_group": "Cmc2_1", "property": "band gap", "method": {"name": "HSE06, without phonons or spin–orbit coupling, but for the values that name the coupling", "program": "dft", "known_error": "In our tests HSE06 closed several narrow gaps, of up to 0.3 eV, and an optical one of 0.75 eV. A zero can also be false where the real crystal has a lower symmetry."}, "notes": ["The calculation keeps the crystal's symmetry, so it could miss a gap that needs orbitals or charges to order, or atoms to pair.", "The remaining notes are on the crystal's structure and ground state.", "r²SCAN+rVV10 puts Cu's and Ag's filled d levels too high, so such a compound's gap is typically 0.6 to 1.1 eV too narrow, and can close."], "values": {"band_gap_eV": 0.0, "band_gap_with_spin_orbit_eV": 0.0}, "structure": {"cell": {"a": 3.863, "b": 16.663, "c": 13.317}, "sites": [["Ag", "4a", 0, 0.0553, 0], ["Bi", "4a", 0, 0.3672, 0.1877], ["Bi", "4a", 0, 0.4206, 0.7909], ["Sn", "4a", 0, 0.268, 0.4353], ["S", "4a", 0, 0.0021, 0.6684], ["S", "4a", 0, 0.1149, 0.4323], ["S", "4a", 0, 0.2154, 0.0606], ["S", "4a", 0, 0.2304, 0.7722], ["S", "4a", 0, 0.4343, 0.3748]], "relaxed_in": "r²SCAN+rVV10", "starting_structure": "a calculated one from the Alexandria database"}, "ground_state": {"method": "r²SCAN+rVV10", "program": "dft", "energy_above_hull_meV_per_atom": 96, "band_gap_eV": 0.0, "band_gap_with_spin_orbit_eV": 0.0, "magnetic_order": "none"}, "notes_on_the_results": {"notes": ["When HSE06 is made self-consistent with spin–orbit coupling, there is still no gap."]}, "run_times": {"this_property": ["HSE06 single point with band energies (18 atoms, 40 k-points, bands at 11 k-points): 52 s on 32 vCPUs (AMD EPYC).", "HSE06 single point (18 atoms, 40 k-points): 27 s on 32 vCPUs (Intel Xeon).", "r²SCAN+SOC single point with band energies (18 atoms, 80 k-points, with a search for the band edges over many further k-points): 71 s on 16 vCPUs (AMD EPYC).", "HSE06+SOC single point with band energies (18 atoms, 40 k-points, bands at 5 k-points): 11 min on 16 vCPUs (AMD EPYC).", "r²SCAN single point (18 atoms, 24 k-points): 17 s on 4 vCPUs (AMD EPYC).", "r²SCAN single point (18 atoms, 240 k-points): 22 s on 16 vCPUs (AMD EPYC).", "r²SCAN single point with band energies, 3 runs (18 atoms, 120 k-points): from 14 s (bands at 7 k-points) to 33 s (bands at 122 k-points) on 16 vCPUs, summing to 66 s.", "Together these used 4.3 vCPU-hours."]}}